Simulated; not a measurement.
{"formula": "Bi2FeSnO6", "space_group": "P2_1/c", "property": "effective masses", "method": {"name": "r²SCAN+U without spin–orbit coupling or phonons, as the bare bands' conductivity masses, averaged over each edge's carriers at 300 K", "program": "The DFT code and BoltzTraP2 26.3.1"}, "notes": ["A carrier's mass is the harmonic mean over directions.", "The distance to the next band is the least at one k-point, among the states within 0.1 eV of the edge.", "Spin–orbit coupling on its heavy atoms can change the masses markedly.", "The moments are held in their order, which a real crystal may have lost at 300 K. Another order, even of nearly the same energy, can halve or double a heavy mass.", "Values are capped at 50 mₑ. A heavier mass is only rough, and the interpolation's noise can make it far too light.", "These masses can depend strongly on the U, and with the same U two codes differed by a quarter in one of our tests. Real carriers in such a crystal may hop as small polarons, which are left out.", "Coordinates of k are in the reciprocal axes of the conventional cell.", "The remaining notes are on the crystal's structure and ground state.", "In our tests on oxides, the gap in r²SCAN with a U missed measured ones by 0.5 eV on average, and was about as often too wide as too narrow.", "With spin–orbit coupling a gap in r²SCAN+U is usually too narrow, so it needn't be nearer the real one than the gap without.", "r²SCAN+U can choose the wrong magnetic order, or give one to a crystal that really has none."], "caution": "Some of these results are doubtful; see the notes after them.", "values": {"electron_mass_mₑ": 1.0, "electron_masses_by_direction_mₑ": {"at 19° from c": 0.59, "at 19° from the normal to the bc plane": 1.2, "along b": 2.3}, "electron_density_of_states_mass_mₑ": 2.0, "effective_density_of_conduction_states_at_300_K_per_cm3": 6.9e+19, "conduction_bottom_at": "near k = (0.28, 0.01, 0.02)", "distance_to_the_next_conduction_band_of_its_spin_eV": 0.2, "hole_mass_mₑ": 19, "hole_masses_by_direction_mₑ": {"along a": 10, "along b": 18, "normal to the ab plane": "over 50"}, "hole_density_of_states_mass_mₑ": 15, "effective_density_of_valence_states_at_300_K_per_cm3": 1.5e+21, "valence_top_at": "zone-boundary point k = (0, 0.5, 0)", "distance_to_the_next_valence_band_of_its_spin_eV": 0.72}, "structure": {"cell": {"a": 5.539, "b": 6.016, "c": 9.507, "beta": 124.6}, "sites": [["Bi", "4e", 0.2384, 0.0469, 0.7502], ["Fe", "2a", 0, 0, 0], ["Sn", "2d", 0.5, 0, 0.5], ["O", "4e", 0.1348, 0.1723, 0.453], ["O", "4e", 0.279, 0.7004, 0.4451], ["O", "4e", 0.3681, 0.0389, 0.2476]], "relaxed_in": "r²SCAN+U (U = 2.5 eV on Fe)", "starting_structure": "a calculated one from the Alexandria database"}, "ground_state": {"method": "r²SCAN+U", "program": "dft", "energy_above_hull_meV_per_atom": 63, "magnetic_order": "antiferromagnetic"}, "notes_on_the_results": {"notes": ["Holes, whose edge lies at the zone-boundary point k = (0, 0.5, 0): 10.5 mₑ along a, 17.5 along b and 150 normal to the ab plane, with a harmonic mean of 18.9. Their density-of-states mass, with all bands and valleys, is 15.3 mₑ. At the edge's own wavevector, the next band of its spin lies 0.79 eV lower. Among the states within 0.1 eV of the edge, that vertical distance falls to about 0.72 eV."], "on_the_method": {"known_error": "We have no test on magnets or on bands as narrow as its holes', whose masses depend strongly on the functional and the U, and whose real carriers often hop as small polarons."}}, "run_times": {"this_property": ["r²SCAN+U single point with band energies, 6 runs (20 atoms, 144 k-points, spin-polarised): from 34 s (bands at 1 k-point) to 71 s (bands at 320 k-points) on 16 vCPUs (AMD EPYC), summing to 5.3 min.", "BoltzTraP2, band interpolation and Boltzmann transport (20 atoms, 8 bands, 608 irreducible k-points): 9 s on 4 vCPUs (AMD EPYC).", "Together these used 85 vCPU-minutes."]}}